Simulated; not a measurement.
{"title": "Diffusion of Ru through ordered TiAlN₂, by N vacancies", "series": ["Guests in ordered TiAlN₂, on the N site", "Ru in conducting nitrides, on a non-metal's site"], "method": "Plane-wave PAW DFT in our DFT code, in a neutral periodic cell of the ideal crystal, of fixed size, at 0 K, with no zero-point energy or spin–orbit coupling. The learned potential PET-OMat-S 1.0 proposed starting structures, and gives none of the values. r²SCAN relaxed them with quicker settings: a 2×2×2 k-mesh, a smearing of 0.2 eV, coarser grids, larger cores for a host's late metals, and plane waves that fade out around 390 eV. r²SCAN's energies are single points at those structures, on a 6×6×6 mesh (interpolated from a coarser one) with that cutoff at 510 eV and a search for lower electronic and magnetic states, and are extrapolated from a smearing of 0.1 eV to none. PBEsol, RPBE and optB86b-vdW gave single points on the coarse mesh, with spin only where r²SCAN has moments and with those structures stretched to each one's own lattice, and take r²SCAN's correction for the mesh. HSE06 did likewise at r²SCAN's lattice, for r²SCAN's lowest form and highest saddle alone, though a hybrid on so coarse a mesh is unreliable in a conductor.", "search": "The potential found 19 forms and tried 90 paths between them. r²SCAN then made 16 relaxations, screened the saddles that could matter by single points, and made 8 climbing-image elastic bands, from bent starts. No saddle's vibrations were calculated. The search allows one vacancy, within 5.1 Å of the guest, and at most one host atom on a wrong site, so it leaves out clusters of vacancies. This is diffusion through the perfect lattice, while in a real film grain boundaries are often much faster.", "definitions": "The migration barrier is the highest saddle of the lowest path found on which the guest can travel without end, over the defect's lowest form. The pair has to travel as a whole, so the vacancy must also get round the guest, or leave it and come back. A binding energy is positive where the two attract. The activation energies are the highest saddle over the lone guest on its site, with and without the cost of making the vacancy, and hold at low temperature while few guests are paired. But where a vacancy costs less than the binding energy, most guests on these sites are paired in equilibrium, so the one with equilibrium vacancies counts from the pair, and equals the migration barrier. Clusters aren't allowed for. A guest that prefers another sort of site has to pay that difference too. A removed host atom joins its own pure element (hexagonal close-packed Ti; face-centred cubic Al; N₂ gas), so energies for different sites aren't for one equilibrium. A relaxation volume is by how much the defect would swell the crystal at a fixed shape (which the bulk modulus also assumes), and directions are on the conventional cell's three axes.", "known_errors": "Against measurements, the main method's activation energies with equilibrium vacancies, taken at a pure element's chemical potential or midway between the two and not at these records' narrower limits, were 51% off on average (2.25 eV, and at worst 101% too high, for Mo in MoSi₂) for 10 cases in TiC, ZrC, NbC, NiAl, MoSi₂, TiSi₂, CoSi₂ and TiN, and 9 were too high. That misses our mark for the values. The other functionals erred alike. The cell's size and the search's limits explain a part. The rest, which wasn't tested, is probably that real samples are off stoichiometry, and diffuse by clusters of defects or along boundaries. So diffusion in a real film may be many decades faster. The barrier wasn't checked apart from the other terms. In tests, a final mesh 1.6 times as dense moved 9 barriers by 0.01 eV on average (0.4% of their size, and 0.03 eV at most), and 21 vacancies' formation energies by 0.03 eV on average (1.4% of their size, and 0.13 eV at most). Cells of twice the size moved 14 barriers by 0.09 eV on average (3.0% of their size, and 0.39 eV at most), and 12 vacancies' formation energies by 0.07 eV on average (2.3% of their size, and 0.29 eV at most). VASP in our DFT code's place moved 7 barriers by 0.01 eV on average (0.3% of their size, and 0.02 eV at most), and 4 vacancies' formation energies by 0.01 eV on average (0.3% of their size, and 0.02 eV at most). The search can miss a lower path or form. Of 53 routes that a test searched again, twice as hard and with other potentials, 4 ended with a saddle or a resting form over 0.1 eV lower, and 2 with one that much higher, by up to 23% of the barrier. Binding energies are less sure in proportion. The denser mesh moved 7 of them by 0.03 eV on average (9% of their size, and 0.06 eV at most), and the larger cells moved 10 by 0.04 eV (10%, and 0.14 eV at most).", "doubts": ["Some of these results are doubtful; see the notes after them."], "host": {"name": "ordered TiAlN₂", "structure": "rock salt with its two metals in the γ-LiFeO₂ order, as a model of the random alloy", "space_group": "I4_1/amd (141)", "r²SCAN lattice constants, Å": [4.155, 4.155, 8.316], "r²SCAN bulk modulus, GPa": 278, "supercell": "128 sites, at least 11.75 Å from their images", "formation energy, eV per atom": {"r²SCAN": -1.56, "PBEsol": -1.51, "RPBE": -1.14, "optB86b-vdW": -1.54}, "r²SCAN mean Bader charges, e": {"Ti": 1.85, "Al": 2.54, "N": -2.19}}, "values": {"migration barrier, eV": {"r²SCAN": 3.82, "PBEsol": 3.48, "RPBE": 3.32, "optB86b-vdW": 3.55, "HSE06": 4.03}, "vacancy's formation energy, eV": {"against pure N": {"r²SCAN": 4.14, "PBEsol": 3.79, "RPBE": 3.1, "optB86b-vdW": 3.96}}, "activation energy with equilibrium vacancies, eV": {"against pure N": {"r²SCAN": 6.66, "PBEsol": 6.16, "RPBE": 5.28, "optB86b-vdW": 6.35}}, "binding energy of the lowest pair, eV": {"r²SCAN": 1.3, "PBEsol": 1.11, "RPBE": 1.14, "optB86b-vdW": 1.16}, "activation energy at a fixed concentration of vacancies, eV": {"r²SCAN": 2.52, "PBEsol": 2.38, "RPBE": 2.18, "optB86b-vdW": 2.39}, "the path's highest hop that moves the guest": {"in which": "an atom of N moves 3.13 Å and the guest moves 1.12 Å", "its top over the lowest pair, eV": {"r²SCAN": 3.82, "PBEsol": 3.48, "RPBE": 3.32, "optB86b-vdW": 3.55, "HSE06": 4.03}}, "directions": "That barrier is for travel in all three dimensions.", "agreement": "r²SCAN, PBEsol, RPBE and optB86b-vdW put the migration barrier from 3.32 to 3.82 eV, a spread of 13% of r²SCAN's value."}, "rates": {"about": "Each is log₁₀ of a rate in s⁻¹, as ν exp(−E/kT) with that functional's energy. ν is 8.3 THz, the frequency in a sine-shaped well of the limiting hop's r²SCAN height, length and mass. That leaves out the entropy and the number of equivalent hops, which can add two or more decades, and an error of 0.1 eV is 0.75 decades at 400 °C.", "one pair's passages over the highest saddle": {"100 °C": {"r²SCAN": -38.7, "PBEsol": -34.1, "RPBE": -31.9, "optB86b-vdW": -35.1}, "400 °C": {"r²SCAN": -15.7, "PBEsol": -13.2, "RPBE": -11.9, "optB86b-vdW": -13.7}, "800 °C": {"r²SCAN": -5.0, "PBEsol": -3.4, "RPBE": -2.7, "optB86b-vdW": -3.8}}}, "the lowest form, in r²SCAN": {"form": "The guest lies off the sites, 1.14 Å from the nearest. Empty sites: N (1.1 Å from the guest), N (1.8 Å from the guest).", "guest's nearest atoms' distances, Å": {"Al": [2.16, 2.17], "Ti": [2.2, 2.5, 2.67], "N": [2.32, 2.35]}, "guest's Bader charge, e": -2.39, "guest's Bader volume, Å³": 22.8, "guest's moment, μB": 0.0, "relaxation volume, Å³": 17.0, "atoms around the guest (x y z from it, Å)": "Al 0.87 1.13 -1.62; Al 0.84 -1.67 1.09; Ti -1.80 0.87 0.92; N -1.70 0.78 -1.37; N -1.71 -1.33 0.91; Ti -1.69 -1.32 -1.28; Ti 2.48 0.71 0.70; Al 0.49 2.77 0.75; Ti 0.48 0.72 2.80; Ti 2.54 -1.28 -1.23; N 2.72 -1.41 0.96; N 2.73 0.84 -1.47; N 0.51 -1.37 2.89; N 0.53 2.95 -1.26; N -1.62 2.86 0.90; N -1.59 0.76 2.98"}, "the highest saddle, in r²SCAN": {"on a hop in which": "an atom of N moves 3.13 Å and the guest moves 1.12 Å", "guest's nearest atoms' distances, Å": {"N": [2.01, 2.53], "Ti": [2.16, 2.49], "Al": [2.2, 2.23, 2.62]}, "guest's Bader charge, e": -2.01, "guest's Bader volume, Å³": 20.8, "guest's moment, μB": 0.01, "relaxation volume, Å³": 21.8, "atoms around the guest (x y z from it, Å)": "N -0.38 -0.52 1.91; Ti -1.91 0.60 -0.83; Al 0.63 -1.93 -0.87; Al 0.77 0.88 1.90; Ti 2.39 0.47 -0.55; N -1.80 -1.61 -0.74; Al 0.40 2.52 -0.59; Ti -1.73 -1.63 1.35; Ti 0.38 0.48 -2.69; N 0.42 2.68 1.47; N 2.59 0.54 1.65; N 2.55 -1.67 -0.75; N 0.39 -1.64 -2.70; Ti 2.39 -1.58 1.43; N -1.75 2.59 -0.73; N -1.70 0.48 -2.84; Ti -1.70 2.52 1.47"}, "path": {"about": "Energies here are r²SCAN's with the quicker settings, over form A, which is the lowest with the final ones. These hops can be repeated without end, and each round advances the guest by 2.08 Å along [0 1 0] on average.", "forms": {"A": {"energy, eV": 0.0, "form": "The guest lies off the sites, 1.14 Å from the nearest. Empty sites: N (1.1 Å from the guest), N (1.8 Å from the guest)."}, "B": {"energy, eV": 0.42, "form": "The guest lies off the sites, 0.77 Å from the nearest. Empty sites: N (0.8 Å from the guest), N (2.4 Å from the guest)."}}, "hops": [{"from": "A", "to": "B", "in which": "an atom of N moves 3.13 Å and the guest moves 1.12 Å", "top, eV": 3.8}, {"from": "B", "to": "B", "in which": "the guest moves 1.01 Å", "top, eV": 0.89}, {"from": "B", "to": "A", "in which": "an atom of N moves 3.13 Å and the guest moves 1.12 Å", "top, eV": 3.8}, {"from": "A", "to": "A", "in which": "the guest moves 0.74 Å", "top, eV": 0.03}]}, "notes_on_the_results": {"doubts": ["The search stopped with hops still untried that might give a lower path."]}, "run_times": ["r²SCAN relaxation of the perfect supercell, in our DFT code (128 atoms): 61 s on 16 vCPUs (AMD EPYC).", "r²SCAN single points at the full cutoff, on the fine mesh with a search for lower electronic states, and on the coarse mesh, in our DFT code, 6 runs (127 to 128 atoms): 915 to 2,534 s each on 16 vCPUs (AMD EPYC, Intel Xeon).", "single points in PBEsol, RPBE, optB86b-vdW, in our DFT code, 4 runs (127 to 128 atoms): 66 to 1,733 s each on 8 vCPUs (AMD EPYC).", "relaxations of a reference crystal or molecule in each functional, in our DFT code, 10 runs (2 to 8 atoms): 4 to 107 s each on 8 vCPUs (AMD EPYC).", "a search for forms and paths with the learned potential PET-OMat-S 1.0, which only proposes structures (127 atoms): 924 s on 8 vCPUs (AMD EPYC).", "a stretch of the search for the lowest path, which is many r²SCAN relaxations and elastic bands, in our DFT code, 5 runs (127 atoms): 176 to 4,607 s each on 16 vCPUs (AMD EPYC, Intel Xeon).", "single points in HSE06, in our DFT code (127 atoms): 559 s on one H200.", "a search for single sites' forms with the learned potential PET-OMat-S 1.0, which only proposes structures, 2 runs (127 to 128 atoms): 70 to 343 s each on 4 vCPUs (Intel Xeon).", "r²SCAN relaxations of one site, in our DFT code, 2 runs (127 to 128 atoms): 102 to 248 s each on 8 vCPUs (AMD EPYC)."]}